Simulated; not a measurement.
{"formula": "SrPd2AuGe", "space_group": "P4/nmm", "property": "orbital make-up of the electronic states", "method": {"name": "r²SCAN, with Löwdin's projections of the states", "program": "our DFT code", "known_error": "In our tests on 61 crystals, our DFT code and VASP agreed within 0.05 eV on a centre and 1 point on a share nine times in ten, but another choice of orbitals often changes a share by 10 to 60% of itself, and typically moves a centre by 0.1 eV, or by 0.3 for an early metal's d and 0.7 for a metal's p."}, "notes": ["Our DFT code projects the states on free atoms' orbitals, made orthogonal by Löwdin's method, and our own script averages over energy, so counts and shares are approximate.", "A shell's centre is the mean energy of the middle 80% of its filled states, over all its element's atoms, and its marks are the means around their 10% and 90% points. Its count includes its share of the bonds, so a formally empty shell has one too.", "Energies are from the Fermi level, and states are counted down to −12 eV, or −17 for Ge 4s and Ge 4p. A shell may have gaps between its marks, so its centre is a mean and needn't be a level. Weight in a distant band can pull a mark far out, and the centre too.", "Densities of states are of both spins, and are converged to about 5%, except beside narrow peaks and in dips. Those at the Fermi level are averaged over about 0.1 eV, so beside a steep edge they take in its tail.", "The rest of the states lies in shells that aren't named, such as most elements' outer s, or in no orbital, as between the atoms. Most metals' empty p shells aren't projected on, so their neighbours' counts and shares take in part of that weight.", "The empty d shell of Sr is projected on for the shares, and not for the counts.", "The d shell of Sr is wide enough to take in part of the neighbours' states, so its weight at the Fermi level can be too high.", "These states are calculated without spin–orbit coupling, which would split Au 5d."], "values": {"filled_shells": {"Pd 4d": {"electrons_per_atom": 9.4, "centre_eV": -2.87, "lower_mark_eV": -4.8, "upper_mark_eV": -1.6}, "Au 5d": {"electrons_per_atom": 9.7, "centre_eV": -4.95, "lower_mark_eV": -5.7, "upper_mark_eV": -3.1}, "Ge 4s": {"electrons_per_atom": 1.5, "centre_eV": -9.05, "lower_mark_eV": -10.2, "upper_mark_eV": -3.0}, "Ge 4p": {"electrons_per_atom": 3.2, "centre_eV": -3.21, "lower_mark_eV": -5.9, "upper_mark_eV": -0.5}}, "states_at_the_fermi_level_per_eV_per_atom": 0.38, "mean_states_per_eV_per_atom_in_ranges_from_the_fermi_level": {"−1.5 to 0 eV": 0.43, "−0.3 to 0 eV": 0.4, "0 to 0.3 eV": 0.41, "0 to 1.5 eV": 0.38}, "shares_at_the_fermi_level_percent": {"Ge 4p": 34, "Pd 4d": 30, "Sr 4d": 12, "Au 5d": 5, "Ge 4s": 1, "the rest": 17}, "states_at_the_fermi_level_per_eV_per_atom_of_its_element": {"Sr 4d": 0.23, "Pd 4d": 0.28, "Au 5d": 0.1, "Ge 4s": 0.027, "Ge 4p": 0.65}}, "structure": {"origin_choice": 2, "cell": {"a": 5.99, "c": 5.642}, "sites": [["Sr", "2a", 0.75, 0.25, 0], ["Pd", "4e", 0, 0, 0.5], ["Au", "2c", 0.25, 0.25, 0.1751], ["Ge", "2c", 0.25, 0.25, 0.7302]], "relaxed_in": "r²SCAN", "starting_structure": "a calculated one, made by putting other elements into a structure from the Materials Project or the Crystallography Open Database and relaxing it with the learned potential PET-OMat"}, "ground_state": {"method": "r²SCAN", "program": "our DFT code", "energy_above_hull_meV_per_atom": 43, "magnetic_order": "none"}, "notes_on_the_results": {"notes": ["Within 1.5 eV of the Fermi level the density of states, per eV and atom and averaged over about 0.1 eV, is highest (0.76) at the lower end of that range. Within 1.5 eV of the Fermi level it is lowest (0.22) at +0.80 eV."]}, "run_times": {"this_property": ["Our DFT code, r²SCAN single point with density of states, 2 runs (10 atoms, 252 k-points, 1,452-point k-mesh for the density of states): 17 to 19 s each on 16 vCPUs (AMD EPYC).", "Of these, the runs added for the analysis of the shells (methods run: r²SCAN) used 4.5 vCPU-minutes.", "Of these, the runs added for the analysis of the Fermi level (methods run: r²SCAN) used 5.1 vCPU-minutes.", "A calculation may also rest on runs that weren't added for it."]}}